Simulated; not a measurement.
{"material": "Fm-3m HfC(100) on Pm-3m Fe₄N(100)", "family": "joints between two conductors", "design": {"substrate": "Fe4N", "film": "HfC", "fit": 1}, "method": "One abrupt interface between two stoichiometric slabs in vacuum, at 0 K, with the film strained to the substrate. Indices are on the axes of each space group's standard setting. Each crystal was relaxed beforehand in r²SCAN+rVV10 in VASP. The learned potential PET-MAD ranked its faces and endings, and with D3 chose the arrangement, and but for magnetic metals and some other magnets set the film's thinning and inner displacements and each slab's far face, which DFT holds as they are. r²SCAN+rVV10 in our DFT code (PAW, 480 eV, dipole correction) relaxed up to 6 Å on each side of the interface, and the same atoms of each slab alone, for up to three pairs of endings. The values are those of the pair with the highest work of separation less the cost of its two cuts, which is the potential's less what the bare slabs gain in DFT.", "check_against_measurements": {"summary": "The works were compared with published values for 30 pairs. The 6 pairs of solid elements, whose values rest on estimated surface energies, were 0.27 J/m² off (root mean square), but the 24 of a metal on a carbide, nitride or boride, mostly measured as liquid drops and then raised by 28% (the median by which the solid metals' calculated surface energies exceed their liquids' measured surface tensions), were 1.3 J/m² too high on average, and their differences hardly beat predicting none (1.15 against 1.26 J/m²). The work functions of 41 faces, nearly all of elements, were 0.31 eV off, and 0.11 eV too low on average. Works between other compounds, and the distance, are unchecked. About a fifth of the library was added after this comparison: most of its magnets, ordered alloys and semimetals, every crystal of over 24 atoms, and those with Pr, Nd or a noble gas.", "properties": {"work of separation": {"bar": "missed, with an error in a change of 1.18 J/m², against a bar of 0.45 and 1.44 for predicting no change", "least_change_taken_as_resolved": "1.45 J/m²"}, "contact potential": {"bar": "missed, with an error in a change of 0.41 eV, against a bar of 0.30 and 0.82 for predicting no change", "least_change_taken_as_resolved": "0.45 eV"}}}, "warnings": ["r²SCAN often makes a magnetic metal's moments too large, as it may Fe₄N's.", "Nothing tests how far the two crystals would react in time, or whether this interface could be grown. Other faces, endings or oxygen contents can give very different values."], "substrate": {"formula": "Fe4N", "space_group": "Pm-3m", "lattice_lengths_A": [3.789, 3.789, 3.789], "face": "(100)", "cells_in_the_ending": 1, "outer_planes_before_relaxing": "Fe₂, Fe₂N at 1.9 Å", "on_the_relaxed_bare_face": "each element's outermost atom lies at a depth of 0.0 Å for Fe and 2.0 Å for N", "bare_work_function_eV": 4.17}, "film": {"formula": "HfC", "space_group": "Fm-3m", "lattice_lengths_A": [4.632, 4.632, 4.632], "face": "(100)", "cells_in_the_ending": 1, "outer_planes_before_relaxing": "HfC, HfC at 2.3 Å", "on_the_relaxed_bare_face": "each element's outermost atom lies at a depth of 0.0 Å for C and 0.0 Å for Hf", "note": "The lattice lengths are the unstrained crystal's, and the bare levels the strained film's.", "bare_work_function_eV": 4.24}, "fit": "5 cells of HfC(100) on 4 of Fe₄N(100), with [031] along [010], in 57.4 Å² and 130 atoms; the film is strained by +3.5% and +3.5% in the plane and −1.1% along its normal", "values": {"work_of_separation_J_per_m2": 3.81, "shortest_distance_across_A": 2.01, "contact_potential_eV": 0.07}, "standard_errors": {}, "definitions": {"work_of_separation_J_per_m2": "The energy to part the interface into two relaxed slabs, with the film still strained.", "shortest_distance_across_A": "The shortest distance between an atom of the substrate and one of the film.", "contact_potential_eV": "The film's work function less the substrate's, on the bare faces that join."}, "search": ["the learned potential PET-MAD, with D3's dispersion, relaxed 32 placings of 2 pairs of endings, and has a work of separation of 4.03 J/m² for this one", "Fe₄N ends, before relaxing and in one cell of its face, in Fe₂, Fe₂N at 1.9 Å", "HfC ends, before relaxing and in one cell of its face, in HfC, HfC at 2.3 Å", "the potential has no spin, and was given Cr in place of Fe", "in the search, magnetic Fe₄N kept its bulk's structure throughout"], "other_endings": ["in the same DFT with Fe₄N ending in Fe₂N, Fe₂ at 1.9 Å, which ranks 1.56 J/m² behind: contact potential −0.04 eV and work of separation 2.16 J/m², with a bare work function of 4.28 eV for Fe₄N and C–Fe nearest across (its joined cell's furthest atom, of Fe, moved 0.58 Å)"], "bonding": "shortest distance across 2.01 Å (C–Fe, the film's atom first); contacts within 1.17 times their covalent radii and 0.7 Å of both atoms' shortest: C–Fe 8.7 per nm² at 2.01–2.03 Å, Hf–Fe 12.2 per nm² at 2.71–2.75 Å", "magnetism": ["bulk Fe₄N is ferromagnetic, with 2.7 to 3.1 µB on Fe and 10.9 µB for each formula unit, which came lowest from 6 collinear starts in VASP's r²SCAN before it was relaxed, by 132 meV for each magnetic atom; longer and non-collinear orders weren't tried, and the real crystal's may differ", "in our DFT code's spheres, which differ from VASP's, its magnetic atoms nearest the interface have 2.5 to 2.9 µB on Fe, against 3.0 to 3.1 µB on Fe at the bare face; inside the slab they have 2.5 to 3.1 µB on Fe", "with spins started as in the bulk, the joined cell has 175.4 µB, and its parts 180.3"], "moments_of_the_structures_atoms_bohr_magnetons": [2.72, 2.71, 0.06, 3.09, 2.53, 2.51, 2.51, 0.08, 3.12, 2.51, 2.51, 2.5, 0.07, 3.1, 2.49, 2.48, 2.46, 0.06, 2.85, 2.48, 2.72, 2.72, 0.06, 3.09, 2.53, 2.51, 2.51, 0.08, 3.12, 2.51, 2.51, 2.51, 0.07, 3.1, 2.48, 2.48, 2.49, 0.06, 2.75, 2.48, 2.71, 2.71, 0.06, 3.09, 2.53, 2.51, 2.51, 0.08, 3.12, 2.51, 2.5, 2.5, 0.07, 3.08, 2.5, 2.47, 2.47, 0.06, 2.86, 2.49, 2.71, 2.72, 0.06, 3.09, 2.53, 2.51, 2.51, 0.08, 3.12, 2.51, 2.51, 2.51, 0.07, 3.1, 2.49, 2.46, 2.49, 0.06, 2.85, 2.49, -0.0, 0.01, 0.0, 0.0, -0.0, -0.0, -0.0, 0.02, -0.01, 0.01, -0.0, 0.01, -0.0, 0.0, -0.0, 0.0, -0.0, 0.02, -0.01, 0.05, -0.0, 0.01, -0.0, 0.0, -0.0, 0.0, -0.0, 0.02, -0.01, 0.05, -0.0, 0.01, -0.0, 0.0, -0.0, 0.0, -0.0, 0.02, -0.01, 0.05, -0.0, 0.01, -0.0, 0.0, -0.0, 0.0, -0.0, 0.03, -0.03, 0.06], "structure": {"cell_A": [[7.579, 0.0, 0.0], [0.0, 7.579, 0.0], [0.0, 0.0, 38.4]], "symbols": "Fe Fe N Fe Fe Fe Fe N Fe Fe Fe Fe N Fe Fe Fe Fe N Fe Fe Fe Fe N Fe Fe Fe Fe N Fe Fe Fe Fe N Fe Fe Fe Fe N Fe Fe Fe Fe N Fe Fe Fe Fe N Fe Fe Fe Fe N Fe Fe Fe Fe N Fe Fe Fe Fe N Fe Fe Fe Fe N Fe Fe Fe Fe N Fe Fe Fe Fe N Fe Fe Hf C Hf C Hf C Hf C Hf C Hf C Hf C Hf C Hf C Hf C Hf C Hf C Hf C Hf C Hf C Hf C Hf C Hf C Hf C Hf C Hf C Hf C Hf C Hf C Hf C", "substrate_atoms": 80, "positions_from_the_learned_potential_A": [[0.0, 1.89, 6.93], [1.89, 0.0, 6.93], [1.89, 1.89, 6.93], [0.0, 0.0, 8.83], [1.89, 1.89, 8.83], [0.0, 1.89, 10.72], [1.89, 0.0, 10.72], [1.89, 1.89, 10.72], [0.0, 0.0, 12.62], [1.89, 1.89, 12.62], [0.0, 1.89, 14.51], [1.89, 0.0, 14.51], [1.89, 1.89, 14.51], [0.0, 0.0, 16.41], [1.89, 1.89, 16.41], [0.0, 1.89, 18.3], [1.89, 0.0, 18.3], [1.89, 1.89, 18.3], [0.0, 0.0, 20.2], [1.89, 1.89, 20.2], [0.0, 5.68, 6.93], [1.89, 3.79, 6.93], [1.89, 5.68, 6.93], [0.0, 3.79, 8.83], [1.89, 5.68, 8.83], [0.0, 5.68, 10.72], [1.89, 3.79, 10.72], [1.89, 5.68, 10.72], [0.0, 3.79, 12.62], [1.89, 5.68, 12.62], [0.0, 5.68, 14.51], [1.89, 3.79, 14.51], [1.89, 5.68, 14.51], [0.0, 3.79, 16.41], [1.89, 5.68, 16.41], [0.0, 5.68, 18.3], [1.89, 3.79, 18.3], [1.89, 5.68, 18.3], [0.0, 3.79, 20.2], [1.89, 5.68, 20.2], [3.79, 1.89, 6.93], [5.68, 0.0, 6.93], [5.68, 1.89, 6.93], [3.79, 0.0, 8.83], [5.68, 1.89, 8.83], [3.79, 1.89, 10.72], [5.68, 0.0, 10.72], [5.68, 1.89, 10.72], [3.79, 0.0, 12.62], [5.68, 1.89, 12.62], [3.79, 1.89, 14.51], [5.68, 0.0, 14.51], [5.68, 1.89, 14.51], [3.79, 0.0, 16.41], [5.68, 1.89, 16.41], [3.79, 1.89, 18.3], [5.68, 0.0, 18.3], [5.68, 1.89, 18.3], [3.79, 0.0, 20.2], [5.68, 1.89, 20.2], [3.79, 5.68, 6.93], [5.68, 3.79, 6.93], [5.68, 5.68, 6.93], [3.79, 3.79, 8.83], [5.68, 5.68, 8.83], [3.79, 5.68, 10.72], [5.68, 3.79, 10.72], [5.68, 5.68, 10.72], [3.79, 3.79, 12.62], [5.68, 5.68, 12.62], [3.79, 5.68, 14.51], [5.68, 3.79, 14.51], [5.68, 5.68, 14.51], [3.79, 3.79, 16.41], [5.68, 5.68, 16.41], [3.79, 5.68, 18.3], [5.68, 3.79, 18.3], [5.68, 5.68, 18.3], [3.79, 3.79, 20.2], [5.68, 5.68, 20.2], [3.86, 2.74, 31.4], [3.1, 0.46, 31.47], [3.1, 0.47, 29.17], [3.85, 2.74, 29.21], [3.86, 2.74, 26.91], [3.1, 0.47, 26.91], [3.08, 0.48, 24.64], [3.82, 2.74, 24.63], [3.86, 2.6, 22.43], [3.13, 0.44, 22.14], [5.37, 7.29, 31.4], [4.61, 5.01, 31.47], [4.62, 5.01, 29.17], [5.37, 7.29, 29.21], [5.37, 7.29, 26.91], [4.62, 5.02, 26.91], [4.63, 5.01, 24.67], [5.39, 7.27, 24.62], [5.41, 7.36, 22.42], [4.65, 4.97, 22.12], [0.82, 1.22, 31.4], [0.07, 6.53, 31.47], [0.07, 6.53, 29.17], [0.82, 1.22, 29.21], [0.82, 1.22, 26.91], [0.07, 6.53, 26.91], [0.07, 6.52, 24.65], [0.83, 1.24, 24.62], [0.7, 1.28, 22.43], [0.08, 6.6, 21.91], [2.34, 5.77, 31.4], [1.58, 3.5, 31.47], [1.58, 3.5, 29.17], [2.34, 5.77, 29.21], [2.34, 5.77, 26.91], [1.58, 3.5, 26.91], [1.58, 3.5, 24.73], [2.34, 5.75, 24.63], [2.53, 5.79, 22.49], [1.7, 3.6, 21.42], [6.89, 4.26, 31.4], [6.13, 1.98, 31.47], [6.13, 1.98, 29.17], [6.89, 4.25, 29.21], [6.89, 4.26, 26.91], [6.13, 1.98, 26.91], [6.11, 1.98, 24.66], [6.9, 4.28, 24.63], [6.72, 4.24, 22.45], [6.07, 2.0, 22.32]], "relaxed_positions_A": [[0.0, 1.89, 6.93], [1.89, 0.0, 6.93], [1.89, 1.89, 6.93], [0.0, 0.0, 8.83], [1.89, 1.89, 8.83], [0.0, 1.89, 10.72], [1.89, 0.0, 10.72], [1.89, 1.89, 10.72], [0.0, 0.0, 12.62], [1.89, 1.89, 12.62], [0.0, 1.89, 14.51], [1.89, 0.0, 14.51], [1.89, 1.89, 14.51], [0.02, 0.02, 16.34], [2.02, 1.83, 16.41], [0.08, 1.84, 18.05], [1.96, 0.05, 18.48], [1.97, 1.94, 18.3], [0.05, 0.0, 20.08], [1.86, 2.47, 20.15], [0.0, 5.68, 6.93], [1.89, 3.79, 6.93], [1.89, 5.68, 6.93], [0.0, 3.79, 8.83], [1.89, 5.68, 8.83], [0.0, 5.68, 10.72], [1.89, 3.79, 10.72], [1.89, 5.68, 10.72], [0.0, 3.79, 12.62], [1.89, 5.68, 12.62], [0.0, 5.68, 14.51], [1.89, 3.79, 14.51], [1.89, 5.68, 14.51], [0.02, 3.8, 16.34], [1.99, 5.8, 16.4], [-0.01, 5.78, 18.04], [2.0, 3.86, 18.04], [1.91, 5.75, 18.29], [0.03, 3.81, 19.43], [1.41, 5.63, 20.15], [3.79, 1.89, 6.93], [5.68, 0.0, 6.93], [5.68, 1.89, 6.93], [3.79, 0.0, 8.83], [5.68, 1.89, 8.83], [3.79, 1.89, 10.72], [5.68, 0.0, 10.72], [5.68, 1.89, 10.72], [3.79, 0.0, 12.62], [5.68, 1.89, 12.62], [3.79, 1.89, 14.51], [5.68, 0.0, 14.51], [5.68, 1.89, 14.51], [3.81, 0.01, 16.5], [5.63, 1.8, 16.41], [3.85, 1.9, 18.5], [5.7, -0.02, 18.49], [5.74, 1.87, 18.31], [3.82, 0.03, 20.14], [6.28, 1.98, 20.16], [3.79, 5.68, 6.93], [5.68, 3.79, 6.93], [5.68, 5.68, 6.93], [3.79, 3.79, 8.83], [5.68, 5.68, 8.83], [3.79, 5.68, 10.72], [5.68, 3.79, 10.72], [5.68, 5.68, 10.72], [3.79, 3.79, 12.62], [5.68, 5.68, 12.62], [3.79, 5.68, 14.51], [5.68, 3.79, 14.51], [5.68, 5.68, 14.51], [3.81, 3.8, 16.34], [5.61, 5.77, 16.41], [3.79, 5.73, 18.48], [5.64, 3.76, 18.04], [5.67, 5.68, 18.3], [3.81, 3.83, 20.09], [5.78, 5.17, 20.16], [4.59, 2.31, 31.19], [3.83, 0.04, 31.26], [3.83, 0.04, 28.96], [4.59, 2.31, 29.0], [4.59, 2.31, 26.7], [3.83, 0.04, 26.7], [3.83, 0.04, 24.47], [4.59, 2.32, 24.41], [4.53, 2.27, 22.23], [3.83, 0.04, 22.17], [6.11, 6.86, 31.19], [5.35, 4.58, 31.26], [5.35, 4.59, 28.96], [6.1, 6.86, 29.0], [6.11, 6.86, 26.7], [5.35, 4.59, 26.7], [5.36, 4.58, 24.42], [6.11, 6.86, 24.41], [6.05, 6.92, 22.23], [5.33, 4.63, 22.04], [1.56, 0.8, 31.19], [0.8, 6.1, 31.26], [0.8, 6.1, 28.96], [1.56, 0.8, 29.0], [1.56, 0.8, 26.7], [0.8, 6.1, 26.7], [0.79, 6.09, 24.43], [1.55, 0.8, 24.41], [1.6, 0.73, 22.23], [0.84, 6.12, 22.03], [3.07, 5.34, 31.19], [2.32, 3.07, 31.26], [2.32, 3.07, 28.96], [3.07, 5.34, 29.0], [3.07, 5.34, 26.7], [2.32, 3.07, 26.7], [2.31, 3.08, 24.42], [3.07, 5.34, 24.41], [3.14, 5.4, 22.24], [2.33, 3.03, 22.03], [7.62, 3.83, 31.19], [6.86, 1.55, 31.26], [6.86, 1.56, 28.96], [7.62, 3.83, 29.0], [7.62, 3.83, 26.7], [6.86, 1.56, 26.7], [6.87, 1.56, 24.42], [7.62, 3.83, 24.37], [7.62, 3.83, 22.14], [6.82, 1.54, 22.04]], "largest_force_eV_per_A": 0.068}, "run_times": ["structure search with the learned potential PET-MAD and D3 (130 atoms): 145 s on 16 vCPUs (Intel Xeon).", "r²SCAN+rVV10 relaxation of a slab in our DFT code, 7 runs (50 to 130 atoms): 36 to 1,954 s each on 16 vCPUs (AMD EPYC, Intel Xeon).", "r²SCAN+rVV10 single point of a slab in our DFT code, 2 runs (130 atoms): 334 to 335 s each on 60 vCPUs (AMD EPYC, Intel Xeon).", "r²SCAN+rVV10 single point of a slab in our DFT code, 3 runs (50 to 80 atoms): 51 to 154 s each on 16 vCPUs (AMD EPYC)."]}